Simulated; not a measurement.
{"formula": "AlSiS", "space_group": "R-3m", "property": "Bader charges", "method": {"name": "r²SCAN+rVV10, with Bader's analysis of the density", "program": "our DFT code", "known_error": "In our tests on over 100 crystals, our DFT code's and VASP's mean charges of an element differed by 0.01 e in the median, and by about 0.3 e at most, in perchlorates, where our DFT code's match a calculation with all the electrons."}, "notes": ["A Bader charge is not an oxidation state: in a salt it's usually smaller, and in an alloy it also counts how the atoms share the space.", "Our own script averages the atoms' charges, and gives any maximum of the density on a bond between two like atoms of a non-metal or metalloid to those atoms."], "caution": "The crystal's structure or ground state is in some doubt; see the notes after the results.", "values": {"mean_charges_e": {"Al": 2.16, "Si": -0.59, "S": -1.57}, "mean_basin_volumes_Å3": {"Al": 6.7, "Si": 23.6, "S": 33.9}}, "structure": {"cell": {"a": 3.698, "c": 32.563}, "sites": [["Al", "6c", 0, 0, 0.2544], ["Si", "6c", 0, 0, 0.1799], ["S", "6c", 0, 0, 0.3828]], "relaxed_in": "r²SCAN+rVV10", "starting_structure": "a calculated one from the Alexandria database"}, "ground_state": {"method": "r²SCAN+rVV10", "program": "our DFT code", "energy_above_hull_meV_per_atom": 24, "magnetic_order": "none"}, "notes_on_the_results": {"notes": ["The remaining notes are on the crystal's structure and ground state.", "At its size, the gap in r²SCAN+rVV10 is typically 20 to 40% too narrow, by our tests, and can be under half the real one."]}, "run_times": {"this_property": ["Our DFT code, r²SCAN+rVV10 single point with Bader charges (6 atoms, 432 k-points): 11 s on 4 vCPUs (AMD EPYC)."]}}